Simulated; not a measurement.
{"formula": "Cs3KMo2S8", "space_group": "P-3m1", "property": "relaxed structure and formation energy", "method": {"name": "r²SCAN+rVV10", "program": "dft"}, "notes": ["A learned potential took the relaxation's first steps, and DFT finished it. No distortion of lower symmetry was looked for, except any that an order of spins or orbitals brings, so the crystal may be unstable against one.", "The hull is built from a list of measured and predicted phases of these elements, in the same method. Most of those were relaxed by a learned potential and then loosely by DFT, which in a few left the potential's cell as it was.", "In our tests the cohesive energies of 22 transition metals missed by 0.4 eV per atom on average, and a compound carries its elements' errors in proportion.", "A label such as Cs1 counts that element's sites, in the structure's order.", "The formation energy is relative to bcc Cs, bcc K, bcc Mo and orthorhombic S₈.", "Our list of phases has no other structure of this formula, so none was compared.", "The gap in r²SCAN+rVV10 is typically 20 to 30% too narrow, by our tests."], "structure": {"cell": {"a": 7.354, "c": 9.873}, "sites": [["Cs", "1a", 0, 0, 0], ["Cs", "2d", "1/3", "2/3", 0.3591], ["K", "1b", 0, 0, 0.5], ["Mo", "2d", "1/3", "2/3", 0.7877], ["S", "2d", "1/3", "2/3", 1.0061], ["S", "6i", 0.1721, 0.8279, 0.7099]], "relaxed_in": "r²SCAN+rVV10", "before_relaxation": {"source": "a calculated one from the Alexandria database", "space_group": "P-3m1", "cell": {"a": 7.598, "c": 10.164}, "sites": [["Cs", "1a", 0, 0, 0], ["Cs", "2d", "1/3", "2/3", 0.3429], ["K", "1b", 0, 0, 0.5], ["Mo", "2d", "1/3", "2/3", 0.7784], ["S", "2d", "1/3", "2/3", 0.9921], ["S", "6i", 0.1753, 0.8247, 0.7049]]}}, "values": {"formation_energy_eV_per_atom": -1.125, "energy_above_hull_meV_per_atom": 45, "cohesive_energy_eV_per_atom": 3.97, "band_gap_eV": 1.99, "gap_is_direct": false, "least_direct_gap_eV": 2.02, "density_g_per_cm3": 3.18, "volume_Å3_per_atom": 33.03, "magnetic_order": "none", "dimensions_of_bonding": 3, "is_polar": false, "nearest_neighbours_Å": {"Mo–S": 2.16, "K–S": 3.02, "Cs–S": 3.49}, "neighbours": {"Cs1": "12 S (6 at 3.61 and 6 at 4.25 Å)", "Cs2": "10 S (1 at 3.49, 6 at 3.74 and 3 at 4.03 Å)", "K": "6 S at 3.02 Å [KS₆ octahedron, angles 78 to 102°]", "Mo": "4 S (1 at 2.16 and 3 at 2.19 Å) [MoS₄ tetrahedron]", "S1": "1 Mo at 2.16 Å and 4 Cs (1 at 3.49 and 3 at 4.25 Å)", "S2": "1 Mo at 2.19 Å, 1 K at 3.02 Å and 4 Cs (1 at 3.61, 2 at 3.74 and 1 at 4.03 Å)"}, "lowest_mixture_of_other_formulas": [{"formula": "Cs2MoS4", "space_group": "Pnma", "share_of_atoms": 0.5, "formation_energy_eV_per_atom": -1.189, "structure_is_from": "the Materials Project"}, {"formula": "CsKMoS4", "space_group": "P2_1/m", "share_of_atoms": 0.5, "formation_energy_eV_per_atom": -1.149, "structure_is_from": "Alexandria"}], "energy_above_that_mixture_meV_per_atom": 45}, "notes_on_the_results": {"notes": ["No moments survive from a start with parallel spins.", "The band gap is indirect, from Γ to M. The least direct gap lies at M."], "on_the_method": {"known_error": "On compounds with a large volume per atom in our tests, it missed measured formation enthalpies by 0.06 eV per atom and volumes by 1.7% on average. Its competing phases and elements may have used any of our builds. Put on one zero, their energies agreed within 0.13 meV per atom in nine of ten, but about one magnetic run in fifty ended in another state."}}, "run_times": {"relaxation_and_ground_state": ["The learned potential PET-MAD, first guess at the structure, which DFT may not use (14 atoms): 15 s on 4 vCPUs (Intel Xeon).", "r²SCAN+rVV10 single point, 2 runs (14 atoms): 19 s (18 k-points, spin-polarised) and 19 s (100 k-points) on 4 vCPUs (Intel Xeon).", "r²SCAN+rVV10 relaxation (14 atoms, 18 k-points, 6 steps): 19 s on 4 vCPUs (Intel Xeon).", "r²SCAN+rVV10 single point with band energies (14 atoms, 18 k-points, bands at 25 k-points): 5 s on 16 vCPUs (Intel Xeon).", "r²SCAN+rVV10 single point with band energies (14 atoms, 18 k-points, bands at 8 k-points): 9 s on 4 vCPUs (Intel Xeon).", "Together these used 6.7 vCPU-minutes."]}}